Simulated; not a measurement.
{"formula": "Mg5Rh2Ag", "space_group": "Pbam", "property": "electric field gradients and quadrupole couplings", "method": {"name": "r²SCAN", "program": "dft", "known_error": "In our tests on 74 crystals, 83 quadrupole couplings of various elements lay typically 10% from the measured ones, and within 25% four times in five, though small ones can be far off."}, "notes": ["The gradients are for atoms at rest. Vzz is the tensor's principal value of largest size. A coupling is the size of eQVzz/h, for the isotope's tabulated quadrupole moment Q (Stone, IAEA, INDC(NDS)-0833, 2021). A site's number counts its element's sites in the structure's order."], "caution": "Some of these results are doubtful; see the notes after them.", "structure": {"cell": {"a": 5.616, "b": 11.031, "c": 4.336}, "sites": [["Mg", "2a", 0, 0, 0], ["Mg", "4g", 0.0952, 0.2612, 0], ["Mg", "4h", 0.1893, 0.6124, 0.5], ["Rh", "4h", 0.1781, 0.8641, 0.5], ["Ag", "2c", 0, 0.5, 0]], "relaxed_in": "r²SCAN", "starting_structure": "a calculated one from the Alexandria database"}, "values": {"sites": {"Mg1": {"Vzz_1e21_V_per_m2": 1.17, "asymmetry": 0.42, "Vzz_axis": "at 53° to its shortest bond (to Ag)", "isotope": "25Mg", "quadrupole_coupling_size_MHz": 5.63, "highest_NQR_line_MHz": 1.63}, "Mg2": {"Vzz_1e21_V_per_m2": 1.26, "asymmetry": 0.55, "Vzz_axis": "at 39° to its shortest bond (to Ag)", "isotope": "25Mg", "quadrupole_coupling_size_MHz": 6.04, "highest_NQR_line_MHz": 1.72}, "Mg3": {"Vzz_1e21_V_per_m2": 1.02, "asymmetry": 0.11, "Vzz_axis": "along c", "isotope": "25Mg", "quadrupole_coupling_size_MHz": 4.92, "highest_NQR_line_MHz": 1.47}, "Rh": {"Vzz_1e21_V_per_m2": 1.14, "asymmetry": 0.51}, "Ag": {"Vzz_1e21_V_per_m2": 5.01, "asymmetry": 0.52}}}, "ground_state": {"method": "r²SCAN", "program": "dft", "energy_above_hull_meV_per_atom": 73, "magnetic_order": "none"}, "notes_on_the_results": {"notes": ["At Rh and Ag, a coarser mesh of k-points may change the gradient by up to a quarter, or by 0.04 × 10²¹ V/m² where it is small."]}, "run_times": {"this_property": ["r²SCAN single point with electric field gradients, 2 runs (16 atoms): 10 s (360 k-points) and 13 s (704 k-points) on 16 vCPUs (AMD EPYC)."]}}